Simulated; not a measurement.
{"material": "amorphous SiO₂/largely crystalline HfO₂ with an oxide layer of 75% Ba and 25% Cs", "family": "dipole layers between amorphous silica and largely crystalline hafnia", "design": {"dopant": "Ba", "codopant": "Cs", "share": 25}, "added_cations_1e14_per_cm2": {"Ba": 5.44, "Cs": 1.81}, "method": "Learned potentials made this structure. NEP89 quenched the two films, and PET-MAD relaxed them, and then, with every mass set to 25 u, melted the middle of the stack at 5000 K, held it at 3200 K for 4.5 ps, cooled it to 1400 K in 9 ps and then to 100 K, and relaxed it. r²SCAN at 500 eV (PAW, Γ point, dipole correction) then relaxed it for up to 12 steps, towards 0.12 eV/Å. Atoms tagged 0 stayed where the potentials put them, and those tagged 2 moved as one body. The undoped stacks' and crystalline oxides' values were calculated beforehand in the DFT code, with the same PAW files. A threshold shift is the vacuum step of a blank, which is the same stack with a layer of HfO₂, less this stack's.", "check_against_measurements": "This method missed its check: for six elements, differences between mean shifts were 0.32 V off, where 0.25 was allowed and predicting no change gives 0.44. That supports a large change's direction, and not its size. The other quantities are unchecked. No measured shift was compared for Ba. No measured shift was compared for Cs.", "limits": "There is no silicon channel, gate metal or fixed charge, and the layer was put at the interface by hand. The potentials have no explicit long-range electrostatics. PET-MAD's energies favour large dipoles more than r²SCAN's do, so it probably exaggerates differences between layers. The slab's free faces can set its gap. The melt's height is fixed by an assumed volume for each oxide, which the added thickness mostly repeats.", "note": "This is one small glass. Its step scatters from glass to glass by 0.6 to 1.2 V, depending on the layer, so only the mean of many is a prediction. A state's shares are as the DFT code divides it among the atoms, and another division would give other shares.", "zero_of_the_shifts": "The blank only adds HfO₂ to HfO₂, which should shift nothing, yet its vacuum step lies 0.26 ± 0.05 V from that of the stack with no layer, for an unknown cause. So the zero of these shifts is unsure by about that much, and those from the blank were mostly more negative than the measured ones.", "threshold_shift_of_all_cells_V": {"mean": -1.542, "standard_error": 0.089, "cells": 127, "mean_from_the_stack_with_no_layer": -1.273}, "r2SCAN": {"vacuum_step_hafnia_less_silica_eV": 0.819, "slab_gap_eV": 3.827, "highest_filled_state_shares": {"Si": 0.0, "O": 0.93, "Hf": 0.04, "Ba": 0.01, "Cs": 0.01}, "lowest_empty_state_shares": {"Si": 0.07, "O": 0.56, "Hf": 0.02, "Ba": 0.28, "Cs": 0.07}, "threshold_shift_V": -1.215, "largest_force_left_eV_per_angstrom": 0.073, "dopants": {"Ba": {"effective_coordination_number": 5.47, "oxygen_bond_angstrom": 2.709, "share_of_its_oxygens_on_Si": 0.46, "share_of_its_oxygens_on_Hf": 0.58}, "Cs": {"effective_coordination_number": 6.55, "oxygen_bond_angstrom": 3.034, "share_of_its_oxygens_on_Si": 0.33, "share_of_its_oxygens_on_Hf": 0.67}}, "Si_O_Si_bridges": 44, "oxygens_on_one_Si": 8, "O_O_bonds": 0}, "structure_from_the_learned_potentials": {"cell_angstrom": [10.5, 10.5, 31.0], "elements": "Si O O Si Si Si Si O O Si Si O Si O O O O O O Si O O Si O O O O Si O Si O Si O O O O O O Si O O O Si O Si O Si Si O Si O Si Si O O Si O O O O O O O Si O Si O O O O O O O O O O Hf O O O O O O Hf Hf O Hf Hf Hf Hf O Hf O O Hf Hf Hf O O O O O O Hf Hf O O O O O O O Hf O O Hf O O O O O Hf O Hf O O O O O O O Hf O Hf O Hf Hf O O O Hf O Hf Hf Ba O Ba O Ba Ba O O O Cs O Cs Ba Ba O", "tags": "111001111100101010001101100110101000101010111000011100101001101101110101111211211211111112111211211121221121112122111221211122121221121121112211111111111111111", "positions_angstrom": [[10.448, 0.068, 13.812], [3.871, 4.113, 10.85], [3.387, 7.788, 11.589], [3.596, 3.694, 6.685], [5.059, 10.08, 8.505], [6.83, 4.297, 12.224], [1.564, 8.017, 14.735], [10.122, 9.808, 12.357], [0.615, 1.507, 13.368], [1.857, 7.283, 11.637], [6.963, 6.134, 8.272], [6.933, 4.547, 8.563], [0.486, 9.796, 10.992], [4.485, 0.013, 5.294], [5.616, 3.235, 12.498], [4.47, 0.942, 7.808], [1.771, 0.216, 11.25], [0.477, 1.61, 7.952], [4.698, 9.013, 7.357], [1.615, 8.083, 7.144], [3.642, 4.704, 13.556], [10.166, 5.664, 9.455], [4.222, 6.594, 6.638], [0.134, 3.691, 11.482], [7.683, 3.814, 10.896], [10.227, 4.294, 7.294], [6.672, 10.283, 8.671], [4.387, 9.001, 11.295], [3.166, 2.255, 12.584], [5.058, 1.201, 6.291], [10.303, 3.884, 14.087], [3.952, 9.093, 5.893], [10.048, 10.402, 9.809], [4.401, 7.62, 5.357], [2.312, 8.982, 5.934], [0.42, 6.954, 7.071], [1.413, 7.404, 13.189], [8.428, 6.353, 7.57], [4.215, 3.06, 9.664], [5.656, 6.439, 7.38], [0.962, 8.277, 10.715], [4.059, 3.789, 8.232], [3.11, 1.058, 11.509], [3.405, 1.699, 10.052], [7.159, 3.26, 9.467], [4.502, 2.638, 5.841], [7.608, 0.792, 7.772], [0.862, 3.185, 7.769], [8.03, 2.126, 8.644], [6.865, 7.188, 11.19], [9.051, 0.199, 14.535], [0.682, 4.701, 10.335], [9.959, 5.845, 7.81], [2.048, 3.235, 6.668], [8.217, 7.666, 11.825], [10.395, 0.1, 8.205], [6.838, 7.081, 9.574], [1.39, 3.783, 9.196], [3.802, 5.15, 6.036], [4.317, 9.479, 9.769], [1.03, 9.588, 14.598], [8.996, 0.065, 7.343], [8.234, 5.616, 16.167], [4.018, 3.668, 12.439], [0.916, 9.347, 7.944], [10.179, 2.844, 12.877], [5.754, 2.518, 9.753], [5.835, 8.426, 11.678], [6.688, 1.162, 6.456], [1.615, 5.784, 11.127], [2.917, 7.122, 7.552], [7.494, 4.632, 13.618], [3.68, 7.752, 22.232], [4.011, 2.554, 21.531], [6.702, 8.563, 21.671], [6.768, 0.312, 25.706], [7.957, 1.998, 19.393], [10.425, 5.487, 20.743], [8.698, 6.088, 24.066], [1.608, 3.485, 20.951], [5.816, 6.974, 17.068], [9.962, 4.048, 23.324], [9.259, 10.035, 21.074], [0.505, 7.099, 19.611], [10.087, 5.764, 16.863], [4.449, 1.171, 16.305], [2.85, 1.79, 19.936], [5.308, 6.948, 21.103], [0.285, 2.416, 22.404], [5.296, 5.889, 24.575], [9.087, 7.529, 21.834], [5.591, 2.368, 22.784], [9.114, 6.678, 18.419], [3.609, 9.48, 24.534], [0.12, 0.314, 19.673], [10.37, 5.973, 22.736], [7.635, 7.667, 23.359], [7.141, 9.862, 19.388], [6.208, 5.802, 11.782], [8.415, 3.899, 19.015], [6.68, 4.89, 25.549], [3.477, 3.126, 18.598], [0.4, 7.589, 23.829], [5.528, 9.931, 24.515], [2.81, 8.945, 20.638], [4.662, 0.858, 19.235], [7.442, 2.755, 23.616], [6.211, 6.207, 22.773], [6.557, 1.822, 20.889], [4.074, 5.393, 20.834], [2.02, 2.552, 23.45], [6.827, 6.706, 19.734], [2.772, 0.623, 23.278], [6.094, 7.959, 24.686], [1.018, 5.52, 18.388], [7.086, 5.708, 17.871], [6.998, 1.759, 17.684], [6.414, 0.344, 22.898], [4.654, 4.175, 23.552], [10.064, 8.833, 19.071], [3.542, 6.62, 25.077], [3.041, 4.285, 22.21], [2.17, 10.329, 19.27], [5.797, 10.364, 20.786], [8.577, 9.346, 23.977], [9.921, 0.88, 23.421], [3.87, 10.441, 21.691], [8.933, 2.476, 25.655], [1.047, 8.207, 21.323], [1.869, 5.714, 23.043], [4.489, 1.366, 24.102], [0.034, 3.777, 19.262], [1.091, 2.081, 18.897], [8.21, 1.004, 24.536], [4.705, 8.589, 19.95], [10.219, 9.348, 22.741], [8.334, 4.131, 24.75], [9.312, 0.926, 18.39], [1.381, 0.795, 21.49], [2.359, 7.645, 19.123], [2.492, 7.747, 23.833], [1.487, 9.678, 23.582], [5.094, 2.248, 17.716], [8.231, 8.376, 20.07], [9.488, 6.188, 13.392], [10.234, 3.836, 17.128], [8.261, 2.84, 15.532], [0.462, 7.103, 15.559], [4.039, 9.371, 17.332], [5.196, 6.342, 14.545], [5.811, 4.223, 17.408], [3.036, 7.888, 15.315], [4.182, 10.419, 12.076], [2.074, 2.732, 15.64], [9.692, 2.29, 20.654], [8.115, 9.332, 16.666], [7.602, 0.17, 12.075], [3.607, 5.591, 18.203], [8.737, 2.204, 12.655]]}, "structure_after_r2SCAN": {"cell_angstrom": [10.5, 10.5, 31.0], "elements": "Si O O Si Si Si Si O O Si Si O Si O O O O O O Si O O Si O O O O Si O Si O Si O O O O O O Si O O O Si O Si O Si Si O Si O Si Si O O Si O O O O O O O Si O Si O O O O O O O O O O Hf O O O O O O Hf Hf O Hf Hf Hf Hf O Hf O O Hf Hf Hf O O O O O O Hf Hf O O O O O O O Hf O O Hf O O O O O Hf O Hf O O O O O O O Hf O Hf O Hf Hf O O O Hf O Hf Hf Ba O Ba O Ba Ba O O O Cs O Cs Ba Ba O", "tags": "111001111100101010001101100110101000101010111000011100101001101101110101111211211211111112111211211121221121112122111221211122121221121121112211111111111111111", "positions_angstrom": [[10.445, 0.186, 13.772], [3.901, 4.11, 10.884], [3.402, 7.777, 11.507], [3.596, 3.694, 6.685], [5.059, 10.08, 8.505], [6.884, 4.33, 12.251], [1.687, 8.243, 14.709], [10.05, 9.917, 12.342], [0.545, 1.649, 13.337], [1.866, 7.318, 11.651], [6.963, 6.134, 8.272], [6.933, 4.547, 8.563], [0.465, 9.84, 11.016], [4.485, 0.013, 5.294], [5.694, 3.226, 12.511], [4.47, 0.942, 7.808], [1.764, 0.24, 11.308], [0.477, 1.61, 7.952], [4.698, 9.013, 7.357], [1.615, 8.083, 7.144], [3.756, 4.724, 13.6], [10.179, 5.685, 9.44], [4.222, 6.594, 6.638], [0.081, 3.701, 11.432], [7.705, 3.827, 10.89], [10.227, 4.294, 7.294], [6.672, 10.283, 8.671], [4.41, 8.995, 11.291], [3.233, 2.26, 12.62], [5.058, 1.201, 6.291], [10.344, 4.08, 14.032], [3.952, 9.093, 5.893], [10.071, 10.433, 9.799], [4.401, 7.62, 5.357], [2.312, 8.982, 5.934], [0.42, 6.954, 7.071], [1.499, 7.508, 13.214], [8.428, 6.353, 7.57], [4.218, 3.069, 9.682], [5.656, 6.439, 7.38], [0.937, 8.314, 10.759], [4.059, 3.789, 8.232], [3.119, 1.068, 11.543], [3.406, 1.706, 10.076], [7.166, 3.266, 9.475], [4.502, 2.638, 5.841], [7.608, 0.792, 7.772], [0.862, 3.185, 7.769], [8.03, 2.126, 8.644], [6.867, 7.173, 11.186], [9.052, 0.255, 14.52], [0.676, 4.722, 10.335], [9.959, 5.845, 7.81], [2.048, 3.235, 6.668], [8.239, 7.606, 11.805], [10.395, 0.1, 8.205], [6.831, 7.092, 9.561], [1.39, 3.783, 9.196], [3.802, 5.15, 6.036], [4.328, 9.501, 9.774], [1.134, 9.796, 14.486], [8.996, 0.065, 7.343], [8.278, 6.062, 16.2], [4.093, 3.678, 12.482], [0.916, 9.347, 7.944], [10.129, 2.99, 12.887], [5.758, 2.525, 9.748], [5.866, 8.438, 11.668], [6.688, 1.162, 6.456], [1.584, 5.812, 11.157], [2.917, 7.122, 7.552], [7.486, 4.787, 13.651], [3.728, 8.351, 22.292], [4.015, 3.136, 21.612], [6.715, 9.175, 21.735], [6.799, 0.935, 25.765], [7.97, 2.538, 19.481], [10.412, 6.084, 20.802], [8.728, 6.711, 24.124], [1.621, 4.11, 21.007], [5.91, 7.498, 17.148], [9.993, 4.671, 23.383], [9.306, 10.65, 21.143], [0.509, 7.671, 19.664], [10.136, 6.251, 16.938], [4.542, 1.622, 16.336], [2.901, 2.354, 20.011], [5.348, 7.523, 21.166], [0.306, 3.038, 22.47], [5.326, 6.511, 24.634], [9.109, 8.153, 21.897], [5.616, 3.011, 22.856], [9.149, 7.222, 18.432], [3.639, 10.102, 24.592], [0.164, 0.894, 19.734], [10.396, 6.592, 22.801], [7.665, 8.289, 23.418], [7.203, 10.548, 19.521], [6.2, 5.782, 11.732], [8.413, 4.456, 19.012], [6.711, 5.512, 25.608], [3.509, 3.667, 18.615], [0.431, 8.212, 23.888], [5.559, 10.554, 24.574], [2.848, 9.485, 20.683], [4.692, 1.428, 19.288], [7.472, 3.378, 23.675], [6.247, 6.817, 22.828], [6.55, 2.453, 20.962], [4.103, 5.979, 20.9], [2.05, 3.174, 23.509], [6.878, 7.278, 19.804], [2.803, 1.246, 23.337], [6.124, 8.582, 24.744], [1.036, 6.069, 18.476], [7.164, 6.22, 17.964], [7.013, 2.299, 17.775], [6.444, 0.967, 22.957], [4.684, 4.798, 23.611], [10.057, 9.409, 19.144], [3.572, 7.242, 25.136], [3.048, 4.881, 22.299], [2.2, 10.892, 19.345], [5.801, 10.974, 20.882], [8.607, 9.968, 24.036], [9.951, 1.503, 23.48], [3.858, 11.03, 21.723], [8.963, 3.098, 25.714], [1.075, 8.772, 21.372], [1.899, 6.337, 23.102], [4.519, 1.988, 24.161], [0.075, 4.332, 19.353], [1.134, 2.65, 18.987], [8.241, 1.627, 24.595], [4.749, 9.168, 19.994], [10.252, 9.968, 22.824], [8.365, 4.754, 24.809], [9.358, 1.514, 18.438], [1.4, 1.433, 21.544], [2.373, 8.212, 19.158], [2.522, 8.37, 23.892], [1.517, 10.301, 23.64], [5.109, 2.768, 17.735], [8.242, 9.0, 20.174], [9.499, 6.399, 13.525], [10.337, 4.337, 17.175], [8.418, 3.221, 15.749], [0.556, 7.427, 15.579], [4.088, 9.805, 17.369], [5.385, 6.286, 14.783], [5.838, 4.763, 17.349], [3.143, 8.139, 15.323], [4.184, 10.403, 12.091], [2.018, 2.898, 15.661], [9.697, 2.898, 20.714], [8.04, 9.848, 16.834], [7.458, 0.373, 12.347], [3.628, 6.127, 18.267], [8.642, 2.414, 12.792]]}, "run_times": ["melt and quench of 2 cells with the learned potential PET-MAD, 64 runs (159 atoms): 1,975 to 6,452 s each on 4 vCPUs (AMD EPYC, Intel Xeon).", "r²SCAN relaxation, 127 runs (159 atoms): 155 to 1,009 s each on 16 vCPUs (AMD EPYC, Intel Xeon).", "HSE06 single point, 4 runs (159 atoms): 439 to 896 s each on 16 vCPUs (AMD EPYC, Intel Xeon).", "r²SCAN relaxation (159 atoms): 468 s on 16 vCPUs (AMD EPYC)."]}